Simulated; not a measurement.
{"formula": "Ba3Fe2AlO9", "space_group": "P-3m1", "property": "magnetic ordering temperature, exchange couplings and magnons", "method": {"name": "r²SCAN linear response, with a classical Monte Carlo", "program": "The DFT code and UppASD 6.0.2"}, "notes": ["The spins are turned slightly, with all the electrons free to relax, and the energy is mapped on E = −Σ J e·e over pairs of unit vectors, so a positive J favours parallel spins.", "The response leaves out the U with which the crystal was relaxed.", "The Curie–Weiss temperature is much rougher than an ordering temperature, and can have the wrong sign where couplings compete.", "A coupling's neighbours are the number of such pairs that an atom of its first site has, on average.", "An element's sites are numbered as they come in the structure.", "The remaining notes are on the crystal's structure and ground state.", "r²SCAN+U can choose the wrong magnetic order, or give one to a crystal that really has none."], "caution": "Some of these results are doubtful; see the notes after them.", "values": {"curie_temperature_K": 290, "mean_field_temperature_K": 524, "curie_weiss_temperature_K": 524, "model_keeps_the_order": true, "magnon_bandwidth_meV": 150, "spin_wave_stiffness_meV_Å2": 175, "exchange_stiffness_pJ_per_m": 2.9, "mean_spins_with_what_they_induce_μB": {"Fe": 3.79}, "chief_couplings": [{"pair": "Fe–Fe", "distance_Å": 4.0, "neighbours": 3, "J_meV": 44.4}, {"pair": "Fe–Fe", "distance_Å": 5.51, "neighbours": 3, "J_meV": -1.9}, {"pair": "Fe–Fe", "distance_Å": 5.59, "neighbours": 6, "J_meV": -1.3}]}, "structure": {"cell": {"a": 5.586, "c": 6.836}, "sites": [["Ba", "1a", 0, 0, 0], ["Ba", "2d", "1/3", "2/3", 0.3325], ["Fe", "2d", "1/3", "2/3", 0.8269], ["Al", "1b", 0, 0, 0.5], ["O", "3e", 0.5, 0, 0], ["O", "6i", 0.1653, 0.8347, 0.6648]], "relaxed_in": "r²SCAN+U (U = 2.5 eV on Fe)", "starting_structure": "a calculated one from the Alexandria database"}, "ground_state": {"method": "r²SCAN+U", "program": "dft", "energy_above_hull_meV_per_atom": 118, "magnetic_order": "ferromagnetic"}, "notes_on_the_results": {"notes": ["An oxide or a halide without a gap is often a false metal, whose couplings can be far from the real crystal's.", "In this calculation it is a metal. The moment on O2 (0.11 μB) counts as induced, and not as a spin. Induced moments are by Hirshfeld's partitioning.", "All of one atom's couplings add up to: Fe +136 meV. The model fades them out between 12 and 24 Å, and each sum is of the faded ones, though the chief couplings are given whole.", "In the model this order is stable against every small turn, so no spiral, canting or other order lies lower.", "The magnons are from linear spin-wave theory without anisotropy. Their stiffness is the geometric mean of three principal values that run from 69 to 280 meV Å². The higher magnons would be broadened by the electrons' spin flips.", "The response is on a k-mesh of 486 points, with a smearing of 0.1 eV.", "A metal's distant couplings converge slowly. In our test on 142 metals of up to 16 atoms, by the force theorem, a k-mesh 1.5 times as fine, with the couplings faded out by 36 Å, changed the mean-field temperature by a median 1%. It changed those stiffnesses and magnon speeds that we would give as values by a median 3%, and one in ten by over 14%, and it reversed the order's stability against small turns in 9 of the metals.", "The remaining notes are on the crystal's structure and ground state.", "The crystal comes out as a metal with its U, which suits insulators: a U favours moments, and an order of charges or orbitals that would open a gap can be missed."]}, "run_times": {"this_property": ["r²SCAN single point (15 atoms, 100 k-points, spin-polarised, light settings): 27 s on 4 vCPUs (Intel Xeon).", "r²SCAN single point with exchange couplings (15 atoms, 486 k-points, spin-polarised): 9.7 min on 4 vCPUs (Intel Xeon).", "UppASD, classical Heisenberg Monte Carlo temperature scan with the model's ground state and spin waves (2 spins and 621 couplings per cell, supercells of some thousands of spins): 5.1 min on 2 vCPUs (AMD EPYC).", "Together these used 51 vCPU-minutes."]}}